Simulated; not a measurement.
{"formula": "BiCuW2O8", "space_group": "P-1", "property": "point defect", "of": {"defect": "W vacancy"}, "method": {"name": "HSE06 supercell at one k-point, with the atoms held where r²SCAN left them after a search in PBEsol, and corrected for its size", "program": "VASP 6.6.1, with our DFT code for the band gap and the permittivities, and pydefect 0.10.1 for the correction"}, "notes": ["The remaining notes are on the crystal's structure and ground state.", "A measured crystal that otherwise matches it is reported with a distortion to a lower symmetry, which the calculated one lacks.", "r²SCAN binds monovalent Cu in oxides too weakly against divalent Cu and the metal, by about 0.1 eV for each Cu atom in our test against measurement. So it makes Cu₂O unstable against CuO and Cu, though the real one is stable.", "r²SCAN puts Cu's and Ag's filled d levels too high, so such a compound's gap is typically 0.8 to 1.5 eV too narrow, and can close.", "With spin–orbit coupling a gap in r²SCAN is usually too narrow, so it needn't be nearer the real one than the gap without."], "caution": "Some of these results are doubtful; see the notes after them.", "values": {"stable_charges": null, "transition_levels": null}, "structure": {"cell": {"a": 5.01, "b": 6.052, "c": 6.161, "alpha": 109.45, "beta": 92.08, "gamma": 112.49}, "sites": [["Bi", "1a", 0, 0, 0], ["Cu", "1f", 0.5, 0, 0.5], ["W", "2i", 0.2443, 0.4767, 0.6667], ["O", "2i", 0.003, 0.254, 0.7759], ["O", "2i", 0.032, 0.6899, 0.6623], ["O", "2i", 0.4608, 0.2968, 0.5227], ["O", "2i", 0.4965, 0.7255, 0.9244]], "relaxed_in": "r²SCAN", "starting_structure": "a measured one from the Crystallography Open Database"}, "ground_state": {"method": "r²SCAN", "program": "our DFT code", "energy_above_hull_meV_per_atom": 28, "magnetic_order": "none"}, "notes_on_the_results": {"notes": ["Charges from +2 to −6 were calculated, in a supercell of 60 atoms whose images lie 9.5 Å apart. There, at one mean-value k-point, away from Γ, VASP relaxed 67 defect structures with PBEsol, and then, with r²SCAN, the best at each charge that the defect held. A relaxation stops, often at its first step in the second functional, once it is predicted to gain under 4 meV more in the first or 8 meV in the second, and that gain is counted. One that runs out of steps may have up to 50 meV left. The size correction (after Kumagai and Oba) uses a static permittivity of 20 to 78 by axis. Of two sites it is on the one that is lowest at a charge of −6, by 0.00 eV in PBEsol. Its other charges were started only there, and on another site its levels may differ.", "VASP then ran HSE06 on eight of the defect's structures and on the perfect cell, with the atoms held. Those are the states that were stable in r²SCAN or might become so, and the hybrid hasn't tested any other charge. The valence-band top is the perfect cell's highest level, moved by r²SCAN's step from its k-point to the true top, and the gap of 2.3 eV is HSE06's by our DFT code. These values leave out spin–orbit coupling, which narrows the ground state's gap by 0.41 eV.", "Its levels in HSE06 aren't settled, since not every run finished soundly.", "Counting from the valence-band top, the study from r²SCAN's energies, in the same gap, has (0/−1) not settled; (−1/−5) unsettled at 0.34 eV; (−5/−6) at 1.29 eV. Not all of that study's levels are settled.", "These further numbers aren't settled. By HSE06's own states, at −2, −3, −4, −5 and −6, (−4/−5) lies 0.74 eV above the valence-band top, and (−5/−6) lies 0.66 eV below the conduction-band bottom. The energy of so spread a hole depends on the cell. At its one k-point, the perfect crystal's highest filled level lies 0.05 eV below the valence-band top, and the hole gains up to 0.16 eV by exchange with itself.", "The remaining notes are on the crystal's structure and ground state.", "The crystal's relaxation began in space group P1 with 12 atoms in the primitive cell, and ended within 0.03 Å of the higher symmetry of space group P-1."], "on_the_method": {"known_error": "This sort of defect wasn't checked systematically, but donors' levels deeper than 0.1 eV were 0.3 eV from measured ones on average, and anion vacancies' 0.5 eV."}}, "run_times": {"this_property": ["Our DFT code, r²SCAN single point (12 atoms, 64 k-points): 11 s on 4 vCPUs (AMD EPYC).", "Our DFT code, r²SCAN single point (12 atoms, 240 k-points): 10 s on 16 vCPUs (AMD EPYC).", "Our DFT code, HSE06 single point with band energies (12 atoms, 120 k-points, bands at 5 k-points): 4.8 min on 16 vCPUs (AMD EPYC).", "Our DFT code, r²SCAN single point with band energies (12 atoms, 120 k-points, bands at 4 k-points): 25 s on 4 vCPUs (AMD EPYC).", "Our DFT code, r²SCAN DFPT Γ-point phonons, permittivity and Born charges with their ground state (12 atoms, 150 k-points, further k-points of its own for the field's response): 81 s on 16 vCPUs (AMD EPYC).", "pydefect, finite-size charge corrections, 85 runs: 2 to 5 s each on 4 vCPUs, summing to 3.4 min.", "Its runs, timed or not, include those on the perfect crystal, and the semilocal search for the defect's structures."]}}